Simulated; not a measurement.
{"formula": "C20H30N2O6P2", "space_group": "P-1", "property": "Bader charges", "method": {"name": "r²SCAN+rVV10, with Bader's analysis of the density", "program": "our DFT code", "known_error": "In our tests on over 100 crystals, our DFT code's and VASP's mean charges of an element differed by 0.01 e in the median, and by about 0.3 e at most, in perchlorates, where our DFT code's match a calculation with all the electrons."}, "notes": ["Sites are numbered by element in the order of the structure's list, and are given only where an element's atoms differ by 0.05 e or more.", "A Bader charge is not an oxidation state: in a salt it's usually smaller, and in an alloy it also counts how the atoms share the space.", "Our own script averages the atoms' charges, and gives any maximum of the density on a bond between two like atoms of a non-metal or metalloid to those atoms.", "The remaining notes are on the crystal's structure and ground state.", "In a crystal of molecules, the gap in r²SCAN+rVV10 was typically 35 to 45% narrower than by G₀W₀ in our tests."], "values": {"mean_charges_e": {"C": 0.11, "H": 0.06, "P": 3.61, "O": -1.43, "N": -1.3}, "charges_of_unlike_sites_e": {"C1": 0.42, "C2": 0.54, "C3": -0.05, "C4": -0.01, "C5": -0.01, "C6": -0.01, "C7": -0.7, "C8": 0.44, "C9": 0.55, "C10": -0.03, "H1": 0.06, "H2": 0.09, "H3": 0.08, "H4": 0.04, "H5": 0.03, "H6": 0.03, "H7": 0.08, "H8": 0.06, "H9": 0.01, "H10": 0.03, "H11": 0.05, "H12": 0.04, "H13": 0.03, "H14": 0.12, "H15": 0.08, "O1": -1.38, "O2": -1.53, "O3": -1.38}, "mean_basin_volumes_Å3": {"C": 9.7, "H": 6.4, "P": 3.6, "O": 16.0, "N": 16.2}}, "structure": {"cell": {"a": 7.244, "b": 8.343, "c": 9.474, "alpha": 95.02, "beta": 96.85, "gamma": 106.81}, "sites": [["C", "2i", 0.0016, 0.195, 0.2286], ["C", "2i", 0.0834, 0.8711, 0.3791], ["C", "2i", 0.0916, 0.7682, 0.2583], ["C", "2i", 0.1552, 0.9184, 0.8861], ["C", "2i", 0.2724, 0.7547, 0.2327], ["C", "2i", 0.2679, 0.5227, 0.5884], ["C", "2i", 0.2891, 0.6417, 0.1065], ["C", "2i", 0.3885, 0.5722, 0.7349], ["C", "2i", 0.4142, 0.9495, 0.4476], ["C", "2i", 0.4362, 0.8482, 0.3293], ["H", "2i", 0.0497, 0.7955, 0.6682], ["H", "2i", 0.0401, 0.2979, 0.8158], ["H", "2i", 0.0555, 0.1153, 0.598], ["H", "2i", 0.1289, 0.1496, 0.2431], ["H", "2i", 0.1057, 0.9151, 0.9905], ["H", "2i", 0.1193, 0.5238, 0.5971], ["H", "2i", 0.1759, 0.6322, 0.016], ["H", "2i", 0.19, 0.0488, 0.8633], ["H", "2i", 0.2889, 0.8822, 0.893], ["H", "2i", 0.2629, 0.3961, 0.5439], ["H", "2i", 0.3286, 0.4877, 0.8112], ["H", "2i", 0.3277, 0.6099, 0.5143], ["H", "2i", 0.4014, 0.7014, 0.7782], ["H", "2i", 0.4311, 0.6866, 0.07], ["H", "2i", 0.4194, 0.1565, 0.6853], ["P", "2i", 0.2684, 0.4282, 0.1383], ["O", "2i", 0.0636, 0.3678, 0.1921], ["O", "2i", 0.2931, 0.3241, 0.0116], ["O", "2i", 0.4158, 0.4353, 0.278], ["N", "2i", 0.2396, 0.9601, 0.4727]], "relaxed_in": "r²SCAN+rVV10", "starting_structure": "a measured one from the Crystallography Open Database"}, "ground_state": {"method": "r²SCAN+rVV10", "program": "our DFT code", "energy_above_hull_meV_per_atom": 168, "magnetic_order": "none"}, "notes_on_the_results": {"notes": ["The basins leave out 3% of the cell, where the density is under 0.001 electrons per bohr³.", "The remaining notes are on the crystal's structure and ground state.", "Its volume ends 5% smaller than in the measured structure from which it began. The calculation leaves out thermal and zero-point expansion."]}, "run_times": {"this_property": ["Our DFT code, r²SCAN+rVV10 single point with Bader charges (60 atoms, 75 k-points): 51 s on 16 vCPUs (AMD EPYC)."]}}